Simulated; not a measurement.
{"formula": "MnFeNiSn", "space_group": "F-43m", "property": "magnetocrystalline anisotropy and orbital moments", "method": {"name": "r²SCAN with spin–orbit coupling, by second variation with a local stand-in for r²SCAN's exchange–correlation kernel in the spins' response", "program": "dft", "known_error": "We haven't tested its orbital moments against measurements."}, "notes": ["Orbital moments are means over a site's atoms, within atomic spheres, in second variation, and positive where parallel to the atom's spin.", "The finest k-mesh has 256 points, with 126 empty bands and a smearing of 0.1 eV.", "The remaining notes are on the crystal's structure and ground state.", "r²SCAN puts the magnetic metals Cr, Fe and Co too low in energy beside many of their compounds, so one that has been made can seem unstable, most of all where that element is among its competing phases.", "r²SCAN can give a metal moments that are too large, or that the real one lacks, and can choose the wrong order."], "caution": "The crystal's structure or ground state is in some doubt; see the notes after the results.", "values": {"anisotropy_constant_MJ_per_m3": null, "spin_magnetisation_T": 0.99, "orbital_moments_μB": {"spins along a": {"Mn": 0.012, "Fe": 0.033, "Ni": 0.025}}}, "measured": ["Measured on NiFeMnSn (alloy, disordered quaternary Heusler, F-43m): saturation moment per atom 1.045 μB (magnetisation)."], "structure": {"cell": {"a": 6.032}, "sites": [["Mn", "4a", 0, 0, 0], ["Fe", "4c", 0.25, 0.25, 0.25], ["Ni", "4d", 0.75, 0.75, 0.75], ["Sn", "4b", 0.5, 0.5, 0.5]], "relaxed_in": "r²SCAN", "starting_structure": "a calculated one from the Open Quantum Materials Database"}, "ground_state": {"method": "r²SCAN", "program": "dft", "energy_above_hull_meV_per_atom": 97, "magnetic_order": "ferrimagnetic"}, "notes_on_the_results": {"notes": ["In the calculated order, spins are opposed in 1/4 of the Fe–Mn pairs at 2.61 Å and in none of the Mn–Ni pairs at 2.61 Å. The real crystal's pattern can be another.", "Spin–orbit coupling is added to the collinear state by second variation. In r²SCAN the spin moments within atomic spheres are Mn 3.55; Fe 1.80 and −2.46; Ni 0.50 and 0.42 μB.", "The crystal and its order are cubic, so to second order in the coupling no direction is favoured. The fourth-order constant that is left isn't calculated. In a metal it is usually some hundredths of a MJ/m³, but can be much more where an atom has a large orbital moment.", "The remaining notes are on the crystal's structure and ground state.", "In its magnetic order, a distortion shifts atoms by up to 0.02 Å, which is averaged out in the structure that is given."]}, "run_times": {"this_property": ["r²SCAN single point with force-theorem magnetic anisotropy (16 atoms, 256 k-points, spin-polarised): 45 s on 16 vCPUs (AMD EPYC)."]}}